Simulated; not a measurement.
{"material": "amorphous SiO₂/largely crystalline HfO₂ with an oxide layer of 75% Ge and 25% Pa", "family": "dipole layers between amorphous silica and largely crystalline hafnia", "design": {"dopant": "Pa", "codopant": "Ge", "share": 75}, "added_cations_1e14_per_cm2": {"Ge": 5.44, "Pa": 1.81}, "method": "Learned potentials made this structure. NEP89 quenched the two films, and PET-MAD relaxed them, and then, with every mass set to 25 u, melted the middle of the stack at 5000 K, held it at 3200 K for 4.5 ps, cooled it to 1400 K in 9 ps and then to 100 K, and relaxed it. r²SCAN at 500 eV (PAW, Γ point, dipole correction) then relaxed it for up to 12 steps, towards 0.12 eV/Å. Atoms tagged 0 stayed where the potentials put them, and those tagged 2 moved as one body. The undoped stacks' and crystalline oxides' values were calculated beforehand in the DFT code, with the same PAW files. A threshold shift is the vacuum step of a blank, which is the same stack with a layer of HfO₂, less this stack's.", "check_against_measurements": "This method missed its check: for six elements, differences between mean shifts were 0.32 V off, where 0.25 was allowed and predicting no change gives 0.44. That supports a large change's direction, and not its size. The other quantities are unchecked. No measured shift was compared for Ge. No measured shift was compared for Pa.", "limits": "There is no silicon channel, gate metal or fixed charge, and the layer was put at the interface by hand. The potentials have no explicit long-range electrostatics. PET-MAD's energies favour large dipoles more than r²SCAN's do, so it probably exaggerates differences between layers. The slab's free faces can set its gap. The melt's height is fixed by an assumed volume for each oxide, which the added thickness mostly repeats.", "note": "This is one small glass. Its step scatters from glass to glass by 0.6 to 1.2 V, depending on the layer, so only the mean of many is a prediction. A state's shares are as the DFT code divides it among the atoms, and another division would give other shares.", "zero_of_the_shifts": "The blank only adds HfO₂ to HfO₂, which should shift nothing, yet its vacuum step lies 0.26 ± 0.05 V from that of the stack with no layer, for an unknown cause. So the zero of these shifts is unsure by about that much, and those from the blank were mostly more negative than the measured ones. This layer's mean shift is negative from the blank and positive from the stack with no layer, so the calculation doesn't show which way it moves a threshold.", "threshold_shift_of_all_cells_V": {"mean": -0.126, "standard_error": 0.066, "cells": 125, "mean_from_the_stack_with_no_layer": 0.135}, "r2SCAN": {"vacuum_step_hafnia_less_silica_eV": -0.758, "slab_gap_eV": 2.163, "highest_filled_state_shares": {"O": 0.96, "Si": 0.0, "Hf": 0.04, "Pa": 0.0, "Ge": 0.0}, "lowest_empty_state_shares": {"O": 0.09, "Si": 0.0, "Hf": 0.0, "Pa": 0.9, "Ge": 0.0}, "threshold_shift_V": -0.938, "largest_force_left_eV_per_angstrom": 1.592, "dopants": {"Ge": {"effective_coordination_number": 4.24, "oxygen_bond_angstrom": 1.772, "share_of_its_oxygens_on_Si": 0.33, "share_of_its_oxygens_on_Hf": 0.54}, "Pa": {"effective_coordination_number": 4.3, "oxygen_bond_angstrom": 2.073, "share_of_its_oxygens_on_Si": 0.67, "share_of_its_oxygens_on_Hf": 0.11}}, "Si_O_Si_bridges": 40, "oxygens_on_one_Si": 17, "O_O_bonds": 0}, "structure_from_the_learned_potentials": {"cell_angstrom": [10.5, 10.5, 29.0], "elements": "O O O O O Si Si O O O O O O O Si O O Si O O O Si Si Si Si O O Si O O O Si O Si O O O O O O O Si O O O Si O Si O O Si Si O O Si O Si O O Si Si O O O Si O Si O O Si O Si O O O O Hf Hf O Hf Hf O O O O O O O O Hf O O Hf Hf O Hf O Hf Hf O O O Hf O Hf Hf O Hf O Hf O O O O Hf O Hf Hf O Hf O Hf O Hf O O O O O O O O O O O O O O O Hf Hf Hf O O O O Pa O Pa O Ge O Ge O Ge O O O O O O Ge O Ge Ge O O O O", "tags": "0001000011000001111000010111010011111001001001101011111011010011100111102112122122111112222121222111112112221121221212221112111222121122212121121111111111111111111111111", "positions_angstrom": [[8.595, 2.858, 5.136], [7.49, 2.323, 7.446], [4.572, 2.184, 7.73], [3.294, 5.658, 12.299], [8.938, 7.068, 8.387], [7.246, 3.088, 6.037], [4.482, 1.883, 6.141], [7.182, 4.684, 6.319], [4.476, 3.557, 12.874], [4.275, 9.641, 14.667], [0.291, 10.341, 7.8], [3.583, 8.041, 5.684], [9.866, 8.601, 6.094], [5.073, 6.066, 6.248], [10.054, 2.414, 5.738], [10.448, 3.951, 11.345], [0.894, 6.662, 12.273], [4.313, 2.978, 9.186], [3.578, 2.003, 10.262], [5.875, 2.416, 5.457], [7.478, 7.368, 6.285], [3.532, 6.531, 6.288], [8.811, 2.454, 8.368], [6.218, 8.878, 10.889], [6.568, 6.095, 6.822], [8.995, 3.801, 9.207], [2.689, 10.095, 10.372], [3.714, 0.604, 14.241], [2.935, 6.519, 7.808], [3.605, 4.477, 9.416], [10.207, 0.818, 5.4], [3.209, 9.513, 6.271], [1.879, 5.576, 14.447], [8.796, 10.235, 11.588], [7.734, 3.611, 13.346], [3.81, 0.771, 12.594], [8.949, 1.152, 9.25], [2.65, 5.409, 5.474], [6.499, 6.269, 8.443], [5.806, 3.215, 9.845], [4.184, 0.282, 5.896], [2.167, 3.931, 6.015], [0.87, 5.463, 9.453], [8.343, 9.506, 7.913], [10.048, 2.59, 7.348], [7.798, 6.626, 9.436], [1.981, 3.403, 13.311], [9.527, 10.202, 8.81], [8.734, 5.79, 10.477], [0.786, 3.398, 5.312], [2.479, 7.01, 11.89], [2.846, 0.938, 11.265], [9.658, 9.6, 10.312], [5.004, 9.055, 9.825], [0.53, 6.175, 13.794], [2.064, 4.099, 7.649], [3.395, 8.953, 9.512], [8.961, 1.276, 12.016], [1.741, 9.798, 5.676], [9.973, 4.782, 10.08], [8.673, 8.107, 7.118], [3.147, 9.31, 7.874], [2.814, 7.548, 10.334], [5.667, 8.279, 12.301], [5.345, 1.276, 16.579], [3.262, 2.797, 5.61], [2.335, 5.307, 8.72], [7.25, 7.794, 10.352], [4.798, 1.502, 15.048], [3.153, 4.502, 13.518], [7.158, 10.159, 11.233], [0.245, 10.005, 6.21], [4.004, 2.798, 23.798], [6.61, 4.715, 18.419], [3.898, 4.572, 15.033], [1.562, 2.797, 23.858], [8.47, 4.837, 19.938], [2.711, 4.547, 23.433], [9.212, 8.046, 21.844], [7.779, 9.518, 17.238], [0.123, 6.296, 22.334], [9.252, 9.802, 23.794], [1.905, 9.839, 17.168], [10.057, 2.718, 17.144], [8.498, 0.804, 17.804], [6.266, 7.528, 17.644], [10.461, 2.947, 20.115], [9.252, 2.801, 23.796], [6.81, 2.799, 23.851], [2.71, 1.047, 23.432], [6.491, 1.049, 22.033], [1.937, 3.308, 16.716], [7.957, 4.548, 23.425], [4.264, 4.532, 19.59], [1.562, 9.795, 23.857], [0.125, 2.798, 22.328], [9.214, 1.055, 21.84], [0.924, 1.199, 16.259], [9.46, 1.261, 19.601], [10.377, 9.841, 20.158], [9.951, 4.943, 13.963], [7.972, 9.062, 15.283], [2.711, 8.046, 23.434], [1.144, 8.127, 18.831], [8.094, 3.096, 17.46], [5.373, 6.299, 22.324], [6.487, 4.549, 22.034], [7.958, 8.048, 23.426], [4.102, 5.199, 17.508], [4.329, 0.882, 19.674], [3.964, 1.049, 21.846], [5.157, 6.917, 14.548], [6.811, 6.299, 23.85], [4.004, 9.801, 23.804], [9.59, 7.91, 19.571], [3.962, 8.053, 21.847], [0.993, 8.026, 16.751], [7.96, 1.049, 23.424], [1.239, 1.048, 22.042], [0.126, 9.796, 22.327], [10.258, 6.096, 20.205], [0.721, 4.034, 18.294], [0.658, 0.982, 18.437], [5.373, 2.798, 22.325], [7.788, 6.699, 19.976], [10.178, 1.726, 14.751], [9.47, 8.101, 17.524], [1.237, 4.549, 22.047], [1.564, 6.296, 23.864], [4.007, 6.299, 23.8], [9.283, 4.796, 18.172], [6.812, 9.8, 23.852], [5.095, 6.316, 20.184], [7.996, 2.773, 19.457], [9.208, 4.555, 21.841], [3.96, 4.553, 21.844], [9.252, 6.298, 23.805], [5.032, 2.771, 20.183], [1.239, 8.043, 22.045], [6.231, 7.942, 19.639], [5.373, 9.8, 22.328], [5.966, 5.712, 16.902], [7.861, 9.125, 19.296], [6.489, 8.05, 22.035], [4.226, 1.419, 17.77], [2.9, 8.138, 12.98], [6.167, 3.346, 11.902], [6.431, 2.455, 16.679], [0.09, 2.512, 12.898], [0.135, 9.726, 15.59], [8.224, 4.996, 14.284], [9.295, 9.25, 12.796], [9.482, 8.98, 14.494], [7.613, 4.827, 15.91], [3.728, 8.031, 14.535], [6.125, 5.455, 11.954], [1.326, 5.781, 17.16], [7.755, 6.601, 13.751], [2.807, 7.529, 15.892], [1.347, 1.267, 11.682], [2.709, 10.362, 19.938], [2.665, 4.91, 16.287], [2.416, 4.149, 19.387], [1.426, 9.918, 18.919], [6.15, 6.805, 13.072], [6.023, 10.337, 16.909], [5.416, 9.784, 20.148], [10.446, 7.405, 14.719], [2.257, 0.95, 14.795]]}, "structure_after_r2SCAN": {"cell_angstrom": [10.5, 10.5, 29.0], "elements": "O O O O O Si Si O O O O O O O Si O O Si O O O Si Si Si Si O O Si O O O Si O Si O O O O O O O Si O O O Si O Si O O Si Si O O Si O Si O O Si Si O O O Si O Si O O Si O Si O O O O Hf Hf O Hf Hf O O O O O O O O Hf O O Hf Hf O Hf O Hf Hf O O O Hf O Hf Hf O Hf O Hf O O O O Hf O Hf Hf O Hf O Hf O Hf O O O O O O O O O O O O O O O Hf Hf Hf O O O O Pa O Pa O Ge O Ge O Ge O O O O O O Ge O Ge Ge O O O O", "tags": "0001000011000001111000010111010011111001001001101011111011010011100111102112122122111112222121222111112112221121221212221112111222121122212121121111111111111111111111111", "positions_angstrom": [[8.595, 2.858, 5.136], [7.49, 2.323, 7.446], [4.572, 2.184, 7.73], [3.25, 5.939, 12.205], [8.938, 7.068, 8.387], [7.246, 3.088, 6.037], [4.482, 1.883, 6.141], [7.182, 4.684, 6.319], [4.132, 3.68, 12.68], [4.235, 10.055, 14.525], [0.291, 10.341, 7.8], [3.583, 8.041, 5.684], [9.866, 8.601, 6.094], [5.073, 6.066, 6.248], [10.054, 2.414, 5.738], [10.295, 3.804, 11.223], [0.843, 6.934, 12.172], [4.224, 2.985, 9.182], [3.092, 2.12, 9.98], [5.875, 2.416, 5.457], [7.478, 7.368, 6.285], [3.532, 6.531, 6.288], [8.811, 2.454, 8.368], [6.205, 8.942, 10.763], [6.568, 6.095, 6.822], [8.932, 3.884, 9.077], [2.718, 10.136, 10.372], [3.774, 1.02, 14.015], [2.935, 6.519, 7.808], [3.681, 4.563, 9.36], [10.207, 0.818, 5.4], [3.209, 9.513, 6.271], [1.808, 5.905, 14.331], [8.784, 10.206, 11.526], [7.706, 3.738, 13.296], [3.932, 1.072, 12.355], [8.969, 1.166, 9.266], [2.65, 5.409, 5.474], [6.499, 6.269, 8.443], [5.596, 2.966, 10.111], [4.184, 0.282, 5.896], [2.167, 3.931, 6.015], [0.869, 5.444, 9.467], [8.343, 9.506, 7.913], [10.048, 2.59, 7.348], [7.795, 6.628, 9.434], [1.732, 3.802, 13.098], [9.527, 10.202, 8.81], [8.728, 5.799, 10.48], [0.786, 3.398, 5.312], [2.422, 7.269, 11.804], [2.762, 1.038, 11.154], [9.703, 9.594, 10.28], [5.027, 9.138, 9.679], [0.427, 6.428, 13.673], [2.064, 4.099, 7.649], [3.407, 9.023, 9.47], [9.001, 1.174, 12.132], [1.741, 9.798, 5.676], [9.932, 4.772, 10.024], [8.673, 8.107, 7.118], [3.147, 9.31, 7.874], [2.78, 7.657, 10.237], [5.527, 8.398, 12.144], [5.439, 1.836, 16.268], [3.262, 2.797, 5.61], [2.335, 5.307, 8.72], [7.21, 7.772, 10.361], [5.011, 1.914, 14.637], [2.994, 4.782, 13.373], [7.175, 10.196, 11.08], [0.245, 10.005, 6.21], [4.129, 3.508, 23.461], [6.617, 5.343, 18.17], [3.829, 4.917, 14.788], [1.688, 3.507, 23.522], [8.479, 5.502, 19.649], [2.837, 5.257, 23.096], [9.337, 8.756, 21.507], [7.889, 10.138, 16.954], [0.248, 7.006, 21.997], [9.378, 10.512, 23.458], [1.848, 10.501, 16.858], [10.141, 3.325, 17.252], [8.612, 1.433, 17.507], [6.392, 8.198, 17.369], [10.558, 3.708, 19.867], [9.377, 3.511, 23.46], [6.936, 3.509, 23.515], [2.836, 1.756, 23.095], [6.617, 1.759, 21.696], [1.964, 3.944, 16.551], [8.083, 5.258, 23.089], [4.399, 5.233, 19.278], [1.687, 10.505, 23.52], [0.25, 3.508, 21.991], [9.34, 1.765, 21.504], [1.277, 2.098, 16.26], [9.666, 2.0, 19.223], [10.489, 10.525, 19.804], [9.902, 5.151, 13.708], [8.0, 9.473, 15.059], [2.836, 8.755, 23.097], [1.237, 8.742, 18.55], [8.139, 3.71, 17.222], [5.498, 7.009, 21.987], [6.612, 5.259, 21.698], [8.084, 8.758, 23.089], [4.193, 5.885, 17.175], [4.409, 1.551, 19.342], [4.089, 1.759, 21.51], [5.205, 7.291, 14.495], [6.936, 7.009, 23.513], [4.13, 10.511, 23.467], [9.682, 8.563, 19.28], [4.088, 8.763, 21.51], [1.02, 8.593, 16.474], [8.086, 1.759, 23.087], [1.365, 1.758, 21.706], [0.252, 10.506, 21.991], [10.374, 6.704, 19.803], [0.763, 4.862, 18.174], [1.007, 1.709, 18.323], [5.499, 3.508, 21.988], [7.877, 7.383, 19.706], [10.281, 2.285, 14.904], [9.553, 8.706, 17.238], [1.363, 5.259, 21.71], [1.689, 7.006, 23.528], [4.132, 7.009, 23.464], [9.24, 5.472, 17.862], [6.937, 10.509, 23.515], [5.205, 7.023, 19.862], [8.076, 3.423, 19.191], [9.334, 5.264, 21.505], [4.085, 5.262, 21.507], [9.378, 7.008, 23.469], [5.116, 3.441, 19.828], [1.365, 8.753, 21.708], [6.321, 8.65, 19.35], [5.498, 10.509, 21.992], [6.062, 6.399, 16.631], [7.976, 9.777, 18.991], [6.614, 8.76, 21.698], [4.228, 1.994, 17.362], [2.878, 8.44, 12.834], [5.932, 3.352, 12.172], [6.477, 3.043, 16.38], [0.065, 2.553, 12.894], [0.314, 9.973, 15.039], [8.19, 5.261, 14.017], [9.157, 9.089, 12.618], [9.488, 9.175, 14.305], [7.618, 5.334, 15.66], [3.768, 8.422, 14.344], [5.92, 5.45, 12.116], [1.344, 6.428, 16.942], [7.73, 6.831, 13.408], [2.856, 7.893, 15.692], [1.329, 1.217, 11.826], [2.92, 10.844, 19.623], [2.702, 5.576, 16.065], [2.542, 4.896, 19.117], [1.559, 10.511, 18.661], [6.053, 6.963, 12.957], [6.112, 10.919, 16.634], [5.578, 10.536, 19.812], [10.289, 7.551, 14.653], [2.398, 1.576, 14.594]]}, "run_times": ["melt and quench of 2 cells with the learned potential PET-MAD, 64 runs (169 atoms): 3,075 to 6,263 s each on 4 vCPUs (AMD EPYC, Intel Xeon).", "r²SCAN relaxation, 128 runs (169 atoms): 196 to 2,552 s each on 16 vCPUs (AMD EPYC, Intel Xeon).", "HSE06 single point, 4 runs (169 atoms): 433 to 587 s each on 16 vCPUs (AMD EPYC)."]}